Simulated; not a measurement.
{"formula": "SrSb2F10", "space_group": "Cc", "property": "relaxed structure and formation energy", "method": {"name": "r²SCAN+rVV10", "program": "dft", "known_error": "On layered crystals in our tests, it missed measured formation enthalpies by 0.08 eV per atom and volumes by 1.9% on average; but in 131 F-rich crystals, r²SCAN+rVV10, mostly without a U, made every volume smaller than the measured one, by 6% on average. Its competing phases and elements may have used one too. Put on one zero, their energies agreed within 0.13 meV per atom in nine of ten, but about one magnetic run in fifty ended in another state."}, "notes": ["The values with spin–orbit coupling rest on a further run, with no atom moved. All the others leave it out.", "The hull is built from a list of measured and predicted phases of these elements, in the same method. Most of those were relaxed by a learned potential and then loosely by DFT, which in a few left the potential's cell as it was.", "A label such as Sb1 counts that element's sites, in the structure's order.", "The formation energy is relative to fcc Sr (ferromagnetic in r²SCAN+rVV10, unlike the real metal; the moments lower that metal by about 8 meV per Sr atom), rhombohedral Sb and F₂ molecules.", "Our list of phases has no other structure of this formula, so none was compared.", "The gap of a halide in r²SCAN+rVV10 is typically 25 to 35% too narrow, by our tests."], "structure": {"cell": {"a": 17.475, "b": 4.732, "c": 10.019, "beta": 113.79}, "sites": [["Sr", "4a", 0, 0.0448, 0], ["Sb", "4a", 0.137, 0.4551, 0.3158], ["Sb", "4a", 0.3323, 0.0087, 0.6672], ["F", "4a", 0.0417, 0.4491, 0.6251], ["F", "4a", 0.0474, 0.266, 0.3544], ["F", "4a", 0.106, 0.2574, 0.936], ["F", "4a", 0.1248, 0.0549, 0.2156], ["F", "4a", 0.2379, 0.2492, 0.5978], ["F", "4a", 0.2871, 0.224, 0.2686], ["F", "4a", 0.2884, 0.2125, -0.0019], ["F", "4a", 0.3832, 0.2321, 0.8391], ["F", "4a", 0.3878, 0.2401, 0.5776], ["F", "4a", 0.429, 0.2309, 0.242]], "relaxed_in": "r²SCAN+rVV10", "before_relaxation": {"source": "a guess, made by putting other elements into another crystal's structure, and relaxing or resizing it with learned potentials", "space_group": "Cc", "cell": {"a": 17.932, "b": 4.938, "c": 10.23, "beta": 113.54}, "sites": [["Sr", "4a", 0, 0.0492, 0], ["Sb", "4a", 0.134, 0.4609, 0.3208], ["Sb", "4a", 0.3346, 0.0327, 0.6797], ["F", "4a", 0.0435, 0.4285, 0.6384], ["F", "4a", 0.0518, 0.2777, 0.372], ["F", "4a", 0.0985, 0.2421, 0.9218], ["F", "4a", 0.1178, 0.0948, 0.2121], ["F", "4a", 0.247, 0.2809, 0.6077], ["F", "4a", 0.2832, 0.1663, 0.277], ["F", "4a", 0.2906, 0.186, 0.0162], ["F", "4a", 0.3862, 0.2516, 0.8472], ["F", "4a", 0.3956, 0.2341, 0.5946], ["F", "4a", 0.425, 0.2125, 0.2601]]}}, "values": {"formation_energy_eV_per_atom": -2.947, "energy_above_hull_meV_per_atom": 9, "cohesive_energy_eV_per_atom": 4.21, "band_gap_eV": 3.95, "gap_is_direct": false, "least_direct_gap_eV": 4.15, "density_g_per_cm3": 4.57, "volume_Å3_per_atom": 14.58, "magnetic_order": "none", "formation_energy_with_spin_orbit_eV_per_atom": -2.94, "band_gap_with_spin_orbit_eV": 3.96, "least_direct_gap_with_spin_orbit_eV": 4.16, "dimensions_of_bonding": 2, "is_polar": true, "nearest_neighbours_Å": {"Sb–F": 1.87, "Sr–F": 2.37}, "neighbours": {"Sr": "8 F at 2.37 to 2.66 Å", "Sb1": "5 F (4 at 1.97 to 2.11 and 1 at 2.83 Å) [3 more F at 2.99 to 3.05 Å]", "Sb2": "6 F at 1.87 to 1.92 Å [SbF₆ octahedron, angles 87 to 93°]", "F1": "1 Sb at 2.01 Å and 2 Sr at 2.61 and 2.66 Å", "F2, F3, F4, F8, F9 and F10": "1 Sb at 1.91 to 2.11 Å and 1 Sr at 2.37 to 2.60 Å", "F5": "2 Sb at 1.89 and 2.83 Å (132° apart)", "F6 and F7": "1 Sb at 1.87 to 1.88 Å"}, "shortest_distances_of_other_pairs_Å": {"Sr–Sb": 3.66}, "lowest_mixture_of_other_formulas": [{"formula": "SrSb2F12", "space_group": "P-1", "share_of_atoms": 0.577, "formation_energy_eV_per_atom": -2.912, "structure_is_by_analogy": true}, {"formula": "SrSbF5", "space_group": "Pbcm", "share_of_atoms": 0.269, "formation_energy_eV_per_atom": -3.308, "structure_is_from": "the Materials Project"}, {"formula": "SbF3", "space_group": "Ama2", "share_of_atoms": 0.154, "formation_energy_eV_per_atom": -2.51, "structure_is_from": "the Materials Project"}], "energy_above_that_mixture_meV_per_atom": 9}, "notes_on_the_results": {"notes": ["DFT reaches this structure both by itself and after a learned potential has taken the relaxation's first steps. No distortion of lower symmetry was looked for, except any that an order of spins or orbitals brings, so the crystal may be unstable against one.", "Through its 8 F, Sr shares an edge with 1 Sb, and corners with 2 Sr and 6 Sb. Through its 5 F, Sb1 shares an edge with 1 Sr, and corners with 3 Sr and 1 Sb (Sb–F–Sb 132°). Through its 6 F, Sb2 shares corners with 3 Sr and 1 Sb (Sb–F–Sb 132°).", "The strongest bonds, judged by their lengths, form layers, and the shortest contact between those is F–F at 2.78 Å.", "No moments survive from a start with parallel spins.", "The band gap is indirect, from the zone-boundary point k = (0.5, 0.5, 0) to the zone-boundary point k = (1, 0, 0). The least direct gap lies at the zone-boundary point k = (1, 0, 0). Here k is in the reciprocal axes of the conventional cell."]}, "run_times": {"relaxation_and_ground_state": ["The learned potential PET-MAD, first guess at the structure, which DFT may not use (26 atoms): 18 s on 4 vCPUs (AMD EPYC).", "r²SCAN+rVV10 single point, 2 runs (26 atoms, 24 k-points, spin-polarised): 14 to 15 s each on 16 vCPUs (AMD EPYC).", "r²SCAN+rVV10 single point (26 atoms, 20 k-points): 18 s on 4 vCPUs (AMD EPYC).", "r²SCAN+rVV10 relaxation, 3 runs (26 atoms): from 22 s (108 k-points, 2 steps) to 28 s (24 k-points, 10 steps) on 16 vCPUs, summing to 76 s.", "r²SCAN+rVV10 single point with band energies, 2 runs (26 atoms, 36 k-points): 13 s (bands at 12 k-points) and 23 s (bands at 64 k-points) on 16 vCPUs (AMD EPYC).", "r²SCAN+rVV10+SOC single point with band energies (26 atoms, 20 k-points, bands at 11 k-points): 45 s on 16 vCPUs (AMD EPYC).", "Together these used 52 vCPU-minutes."]}}